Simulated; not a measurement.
{"formula": "MgSnGe2O6", "space_group": "C2/c", "property": "band gap", "method": {"name": "HSE06, without phonons or spin–orbit coupling, but for the values that name the coupling", "program": "dft", "known_error": "In our tests on 31 oxides and halides of Zn, Cd, Ga, In, Ge, Sn or Sb, HSE06's gap was nearly always narrower than the measured one, by 0.55 eV on average."}, "notes": ["HSE06's band edges were sought on its k-mesh, at points where the ground state's bands lie at or near their edges, and where its own levels pointed to a narrower gap. So a place that symmetry doesn't fix is usually taken from those bands, and is only rough.", "The change that spin–orbit coupling makes to the gap is from HSE06 made self-consistent with it.", "Coordinates of k are in the reciprocal axes of the conventional cell."], "structure": {"cell": {"a": 10.766, "b": 9.971, "c": 5.628, "beta": 108.81}, "sites": [["Mg", "4e", 0, 0.2109, 0.25], ["Sn", "4e", 0, 0.6352, 0.25], ["Ge", "8f", 0.2193, 0.0968, 0.7034], ["O", "8f", 0.0884, 0.2084, 0.6151], ["O", "8f", 0.1333, 0.3243, 0.1586], ["O", "8f", 0.1862, 0.0334, 0.3892]], "relaxed_in": "r²SCAN", "starting_structure": "a calculated one from the Alexandria database"}, "values": {"band_gap_eV": 3.05, "gap_type": "indirect", "valence_top_at": "Γ", "conduction_bottom_at": "near k = (0.87, 0.01, −0.02)", "least_direct_gap_eV": 3.16, "least_direct_gap_at": "near k = (0.67, 0, 0)", "band_gap_with_spin_orbit_eV": 3.04, "least_direct_gap_with_spin_orbit_eV": 3.15}, "ground_state": {"method": "r²SCAN", "program": "dft", "energy_above_hull_meV_per_atom": 109, "band_gap_eV": 2.42, "band_gap_with_spin_orbit_eV": 2.41, "magnetic_order": "none"}, "run_times": {"this_property": ["HSE06 single point with band energies, 2 runs (20 atoms): 16 s (12 k-points, bands at 2 k-points) and 29 s (36 k-points, bands at 5 k-points) on 16 vCPUs (AMD EPYC).", "HSE06+SOC single point with band energies (20 atoms, 12 k-points, bands at 2 k-points): 1.7 min on 16 vCPUs (AMD EPYC).", "Together these used 39 vCPU-minutes."]}}